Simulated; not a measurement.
{"formula": "CoPd3", "space_group": "I4/mmm", "property": "magnetic moments under pressure", "method": {"name": "r²SCAN, from cells of slightly less and more volume with the shape and atoms relaxed, at 0 K", "program": "dft", "known_error": "In our tests of r²SCAN on three strongly magnetic metals, the net moment's fall with pressure was within 12% of the measured one in two of them, but three times too small in YFe₂, and in 29 crystals whose d ln m/d ln V was 1 or more, another meta-GGA found no magnetic order in half, and typically differed by a factor of two in the rest."}, "notes": ["The remaining notes are on the crystal's structure and ground state.", "r²SCAN puts the magnetic metals Cr, Fe and Co too low in energy beside many of their compounds, so one that has been made can seem unstable, most of all where that element is among its competing phases.", "r²SCAN can give a metal moments that are too large, or that the real one lacks, and can choose the wrong order."], "caution": "Some of these results are doubtful; see the notes after them.", "values": {"log_moment_slope_with_log_volume": -0.18, "hydrostatic_bulk_modulus_GPa": 175}, "structure": {"cell": {"a": 3.821, "c": 7.78}, "sites": [["Co", "2a", 0, 0, 0], ["Pd", "2b", 0, 0, 0.5], ["Pd", "4d", 0, 0.5, 0.25]], "relaxed_in": "r²SCAN", "starting_structure": "a calculated one from the Alexandria database"}, "ground_state": {"method": "r²SCAN", "program": "dft", "energy_above_hull_meV_per_atom": 40, "magnetic_order": "ferromagnetic"}, "notes_on_the_results": {"notes": ["With 2% less and more volume (steps of 0.02 in ln V), and the shape and atoms relaxed, in the same magnetic order, the pressure changes by +3.71 and −3.29 GPa, which is a bulk modulus of 175 GPa. Each 1% of volume changes a by 0.34% and c by 0.33%.", "The integral of the spin density's size, which is 0.82 μB per atom, changes by +0.32% when squeezed and by −0.40% when stretched, so d ln m/d ln V is −0.18. The net moment changes by +0.005 and −0.005 μB per formula unit.", "Its elastic constants didn't settle whether the structure is mechanically stable, and these results are for it with its symmetry kept.", "The remaining notes are on the crystal's structure and ground state.", "Another structure of this formula, one from Alexandria in space group P4/mmm, lies 35 meV per atom below the crystal."]}, "run_times": {"this_property": ["r²SCAN relaxation in a fixed cell, 7 runs (4 atoms, 3,456 k-points, spin-polarised, 1 step): 8 to 15 s each on 16 vCPUs (AMD EPYC), summing to 67 s."]}}